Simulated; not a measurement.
{"formula": "In2SnSe4", "space_group": "C2/m", "property": "surface energy and work function", "of": {"face": "(2 0 -1)", "termination": "Se, with In at 0.28 Å, Se at 0.56 Å and Sn at 1.76 Å beneath it as cut"}, "method": {"name": "r²SCAN+rVV10 on a slab", "program": "dft", "known_error": "In our r²SCAN tests, work functions were 0.2 eV too low on average and up to 0.7 (37 faces of 16 crystals), and five elements' mean surface energies within 21% of measurement; compounds' are untested."}, "notes": ["The surface stress is rough: in our test on one face of a metal, it went from 0.8 to 1.9 N/m with the mesh and the thickness.", "The cut breaks 6.3 In–Se (2.70 Å) bonds per nm², for the two new faces together.", "The slab is bare and stoichiometric. A learned potential (PET-OMat) chose its cut and starting positions, from which r²SCAN+rVV10 relaxed it. A reconstruction may have been missed, and no other thickness was tried.", "The values leave out spin–orbit coupling."], "caution": "Some of these results are doubtful; see the notes after them.", "values": {"surface_energy_J_per_m2": 0.36, "work_function_eV": null, "tensile_surface_stress_averaged_over_directions_N_per_m": 0.9, "outer_atoms_move_out_from_slab_middle_A": {"Se": 0.14}}, "structure": {"cell": {"a": 14.916, "b": 4.05, "c": 6.808, "beta": 113.47}, "sites": [["In", "4i", 0.2659, 0, 0.2827], ["Sn", "2a", 0, 0, 0], ["Se", "4i", 0.1302, 0, 0.4623], ["Se", "4i", 0.3563, 0, 0.0085]], "relaxed_in": "r²SCAN+rVV10", "starting_structure": "a calculated one from the Alexandria database", "slab": {"atoms": 21, "thickness_A": 17.8, "surface_cell": {"a": 4.05, "b": 8.1, "gamma": 75.5}}}, "ground_state": {"method": "r²SCAN+rVV10", "program": "dft", "energy_above_hull_meV_per_atom": 38, "magnetic_order": "none"}, "notes_on_the_results": {"notes": ["The crystal has next to no gap, but the slab has one of 0.28 eV, and its Fermi level is taken at the middle of that. So its levels are unreliable, and aren't given as values.", "The atoms of so soft a crystal can stay where the learned potential left them, with forces under the limit, so the outer atoms' moves are unsure.", "The remaining notes are on the crystal's structure and ground state.", "The ground state's bands, in r²SCAN+rVV10, touch or overlap only slightly, and that functional can close a real gap."]}, "run_times": {"this_property": ["The learned potential PET-OMat, first guess at the structure, which DFT may not use (7 atoms): 7 s on 4 vCPUs (AMD EPYC).", "The learned potential PET-OMat, screening and relaxations of candidate slabs, 3 runs (at most 112 atoms): from 42 s (1 face) to 2.9 min (15 faces) on 16 vCPUs, summing to 4.8 min.", "r²SCAN+rVV10 relaxation in a fixed cell, 3 runs (cell with vacuum, 6 steps): from 41 s (21 atoms, 45 k-points) to 66 s (42 atoms, 27 k-points) on 16 vCPUs (AMD EPYC), summing to 2.7 min.", "r²SCAN+rVV10 single point, 6 runs: from 24 s (7 atoms, 1,078 k-points) to 78 s (42 atoms, 56 k-points, cell with vacuum) on 16 vCPUs (AMD EPYC), summing to 4.1 min.", "r²SCAN+rVV10 single point with band energies, 3 runs (cell with vacuum): from 47 s (28 atoms, 56 k-points, bands at 16 k-points) to 2.4 min (21 atoms, 98 k-points, bands at 32 k-points) on 16 vCPUs, summing to 5.3 min.", "Together these used 4.5 vCPU-hours.", "These runs were for 3 cuts of its faces together."]}}